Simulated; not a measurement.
{"formula": "Cs6GaSb3", "space_group": "P2_1/m", "property": "relaxed structure and formation energy", "method": {"name": "r²SCAN+rVV10", "program": "dft", "known_error": "On compounds with a large volume per atom in our tests, it missed measured formation enthalpies by 0.06 eV per atom and volumes by 1.7% on average. Its competing phases and elements may have used one too. Put on one zero, their energies agreed within 0.13 meV per atom in nine of ten, but about one magnetic run in fifty ended in another state."}, "notes": ["A learned potential took the relaxation's first steps, and DFT finished it. No distortion of lower symmetry was looked for, except any that an order of spins or orbitals brings, so the crystal may be unstable against one.", "The values with spin–orbit coupling rest on a further run, with no atom moved. All the others leave it out.", "The hull is built from a list of measured and predicted phases of these elements, in the same method. Most of those were relaxed by a learned potential and then loosely by DFT, which in a few left the potential's cell as it was.", "A label such as Cs1 counts that element's sites, in the structure's order.", "The formation energy is relative to bcc Cs, α-Ga and rhombohedral Sb.", "Our list of phases has no other structure of this formula, so none was compared.", "Without spin–orbit coupling, a narrow gap in r²SCAN+rVV10 of a compound of Sb, Te, Hg or Tl can be too wide as well as too narrow."], "structure": {"cell": {"a": 10.785, "b": 6.456, "c": 12.675, "beta": 101.21}, "sites": [["Cs", "2e", 0.0437, 0.25, 0.0789], ["Cs", "2e", 0.0522, 0.25, 0.4455], ["Cs", "2e", 0.3692, 0.25, 0.9811], ["Cs", "2e", 0.378, 0.25, 0.3253], ["Cs", "2e", 0.4018, 0.25, 0.6343], ["Cs", "2e", 0.7406, 0.25, 0.2162], ["Ga", "2e", 0.8249, 0.25, 0.7206], ["Sb", "2e", 0.0714, 0.25, 0.7675], ["Sb", "2e", 0.6901, 0.25, 0.876], ["Sb", "2e", 0.7127, 0.25, 0.5178]], "relaxed_in": "r²SCAN+rVV10", "before_relaxation": {"source": "a measured one from the Crystallography Open Database", "space_group": "P2_1/m", "cell": {"a": 10.858, "b": 6.49, "c": 12.729, "beta": 101.12}, "sites": [["Cs", "2e", 0.0416, 0.25, 0.0778], ["Cs", "2e", 0.0524, 0.25, 0.4482], ["Cs", "2e", 0.3679, 0.25, 0.9801], ["Cs", "2e", 0.3783, 0.25, 0.3245], ["Cs", "2e", 0.4035, 0.25, 0.6339], ["Cs", "2e", 0.745, 0.25, 0.2177], ["Ga", "2e", 0.8238, 0.25, 0.7211], ["Sb", "2e", 0.0685, 0.25, 0.768], ["Sb", "2e", 0.6872, 0.25, 0.875], ["Sb", "2e", 0.7125, 0.25, 0.5178]]}}, "values": {"formation_energy_eV_per_atom": -0.631, "energy_above_hull_meV_per_atom": 0, "cohesive_energy_eV_per_atom": 2.24, "band_gap_eV": 1.0, "gap_is_direct": false, "least_direct_gap_eV": 1.11, "density_g_per_cm3": 4.73, "volume_Å3_per_atom": 43.28, "magnetic_order": "none", "formation_energy_with_spin_orbit_eV_per_atom": -0.633, "band_gap_with_spin_orbit_eV": 0.96, "least_direct_gap_with_spin_orbit_eV": 1.06, "dimensions_of_bonding": 3, "is_polar": false, "nearest_neighbours_Å": {"Ga–Sb": 2.61, "Cs–Cs": 3.77, "Cs–Sb": 3.78}, "neighbours": {"Cs1": "6 Cs at 3.82 to 4.63 Å, 6 Sb at 4.02 to 4.28 Å and 2 Ga at 4.18 Å", "Cs2": "6 Cs (5 at 3.77 to 4.09 and 1 at 4.63 Å), 6 Sb at 3.94 to 4.25 Å and 3 Ga (2 at 4.21 and 1 at 4.64 Å)", "Cs3": "4 Sb (1 at 3.78, 2 at 3.82 and 1 at 3.94 Å) and 8 Cs at 3.94 to 4.50 Å", "Cs4": "7 Cs at 3.87 to 4.39 Å, 2 Ga at 3.88 Å and 5 Sb (1 at 3.94, 2 at 4.01 and 2 at 4.09 Å)", "Cs5": "5 Sb (2 at 3.84, 2 at 3.92 and 1 at 4.23 Å), 7 Cs at 3.87 to 4.48 Å and 1 Ga at 4.48 Å", "Cs6": "4 Sb (2 at 3.80, 1 at 3.89 and 1 at 4.24 Å) and 8 Cs at 3.99 to 4.50 Å", "Ga": "3 Sb (1 at 2.61, 1 at 2.62 and 1 at 2.67 Å) and 6 Cs (2 at 3.88, 2 at 4.18 and 2 at 4.21 Å)", "Sb1, Sb2 and Sb3": "1 Ga at 2.61 to 2.67 Å and 10 Cs at 3.78 to 4.28 Å"}, "lowest_mixture_of_other_formulas": [{"formula": "Cs2Sb", "space_group": "Pnma", "share_of_atoms": 0.78, "formation_energy_eV_per_atom": -0.616, "structure_is_from": "the Materials Project"}, {"formula": "Cs3Ga2Sb2", "space_group": "Immm", "share_of_atoms": 0.14, "formation_energy_eV_per_atom": -0.513, "structure_is_from": "Alexandria"}, {"formula": "CsGa3", "space_group": "I-4m2", "share_of_atoms": 0.08, "formation_energy_eV_per_atom": -0.247, "structure_is_from": "the Materials Project"}], "energy_above_that_mixture_meV_per_atom": -58}, "measured": ["Measured at an unlisted temperature: a = 10.858 Å, b = 6.490 Å, c = 12.729 Å and β = 101.12° (Blase et al., Zeitschrift für Kristallographie 199, 277, 1992; COD 8104466). The relaxed volume is 1.6% smaller. In the measured cell, the relaxed fractional coordinates put every atom within 0.05 Å of its measured place.", "Measured: volume 44.01 Å³/atom (diffraction)."], "notes_on_the_results": {"notes": ["The relaxed crystal is itself among the listed phases, one from the Materials Project, and the Materials Project or the COD lists a sample in its space group.", "No moments survive from a start with parallel spins.", "The band gap is indirect, from the zone-boundary point k = (0.5, 0, 0) to Γ. At their nearest, the two edges' k-points lie 0.30 Å⁻¹ apart. The least direct gap lies at Γ. Here k is in the reciprocal axes of the conventional cell."]}, "run_times": {"relaxation_and_ground_state": ["r²SCAN+rVV10 single point (20 atoms, 12 k-points, spin-polarised): 13 s on 16 vCPUs (AMD EPYC).", "r²SCAN+rVV10 single point (20 atoms, 12 k-points): 28 s on 4 vCPUs (AMD EPYC).", "r²SCAN+rVV10 relaxation, 2 runs (20 atoms): 19 s (12 k-points, 6 steps) and 28 s (50 k-points, 2 steps) on 16 vCPUs (AMD EPYC).", "r²SCAN+rVV10 single point with band energies, 2 runs (20 atoms, 12 k-points): 15 s (bands at 20 k-points) and 26 s (bands at 48 k-points) on 16 vCPUs (AMD EPYC).", "r²SCAN+rVV10+SOC single point with band energies (20 atoms, 12 k-points, bands at 12 k-points): 37 s on 16 vCPUs (AMD EPYC).", "Together these used 39 vCPU-minutes."]}}